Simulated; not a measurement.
{"property": "XPS core-level shifts at a defect", "host": "wurtzite ZnO", "formula": "ZnO", "space_group": "P6_3mc", "defect": "K on a site of Zn", "symbol": "K_Zn(-1)", "charge": -1, "series": ["Core-level shifts of the host's atoms around a guest on a site of Zn in wurtzite ZnO"], "method": "Every value is calculated by DFT, and not measured, in the plane-wave PAW program VASP 6.6.1. The cell has 140 sites, on a lattice from r²SCAN in our DFT code, with one mean-value k-point, a cutoff of 410 eV, a finer grid for the density than usual and the PAW files K_sv, O and Zn. The start is the lowest state of this charge in an earlier search of many sites, shapes and spins, in r²SCAN and HSE06. Its relaxation is in the meta-GGA r²SCAN, as a closed shell. That state's bonds, charges and core levels are used to choose at most three atoms, within 5.5 Å of the defect. On that structure, r²SCAN, the screened hybrid HSE06 and the GGA PBEsol give each one's binding energy as the difference of two total energies (ΔSCF), without and with a whole core hole. Its electron leaves the cell, the valence electrons relax, and the atoms and the other core electrons are held. The hole has no spin, and there is no spin–orbit coupling. Such an energy holds a constant of the PAW file, so only its shift is given, from a reference in the same supercell. Our own code aligns each cell with the perfect one by its far atoms' core levels, and takes out the potential of a charged defect's images, as Kumagai and Oba's point charges (Phys. Rev. B 89, 195205) in the crystal's calculated static permittivity. Bader charges are from critic2, with the smooth valence density summed in the whole density's basins, so they can differ from all-electron ones. The warm-ups start from neutral atoms' density, which in a charged cell draws a harmless warning from VASP's mixer (BRMIX).", "definitions": "A positive shift is to a higher binding energy. It's that between two peaks of one sample, with one Fermi level, in the limit of few defects. A defect that moves the Fermi level also moves all the peaks together, which isn't counted. A charged defect's own potential is counted, with no screening by free carriers or by a nearby defect of the other sign. The initial-state part is from the Kohn–Sham core level in the ground state, and the screening part is the rest, which is negative where the electrons screen the hole better than at the reference. The final state is the one that an SCF with a closed shell reached, and there are no satellites, widths or intensities. Few atoms lie beside a dilute defect, so a shift doesn't show that its peak could be seen. A small v is a vacancy.", "lab_check": "This method missed its lab check, whose mark was a mean miss of 25%. On 36 shifts of a host's atom with one or two known bonds changed, r²SCAN's mean miss was 0.63 eV, or 56% of the measured shifts' mean size (59% in HSE06 and 52% in PBEsol). Of the 34 that were measured at 0.3 eV or more, it gave 33 the right sign and 1 almost no shift, but it gave the smaller shift of Si–H in silicon the wrong sign. All are lines of O, C, Si, Ge or As, so no metal's line was checked, and none was measured at a lone defect in a bulk crystal. They are of the same bond at a surface, at an interface or in a film, where its strain, screening and charge differ. Our shift was too large in 13 of the 14 where our defect was charged (mostly O–H), and too small in 15 of the 22 where it was neutral. On 6 shifts between two forms of a guest, mostly in heavily doped or implanted samples, r²SCAN's mean miss was 2.55 eV (89%), with every sign right. Most of that miss is from two shifts in SiO₂ between forms of opposite charge, which it made about 2.5 times too large.", "known_error": "In our tests in r²SCAN, a cell about twice as large moved 35 shifts at 16 charged defects by a mean 0.02 eV (1.5% of their mean size) and at most 0.08, and 12 shifts at 6 neutral ones by a mean 0.04 eV (6%) and at most 0.15, at a deep defect in silicon. A cutoff of 600 eV with harder PAW files for the light elements moved 20 shifts by a mean 0.01 eV (0.7%). Like atoms' core levels in the perfect cells differ by up to 0.04 eV, and mostly by under 0.01, so a shift of under 0.1 eV means little. Searching 47 defects again, with three times the random moves, found a state that was over 0.1 eV lower at 5 of their 154 stable charges (3%), all in oxides.", "notes": ["K's own line isn't given, as this defect is the reference for K's other forms in this crystal."], "lines": [{"line": "O 1s", "atom": "O4", "which": "the O whose bonds the defect changes most, or one of several such, which is on or near a site of its own, 2.4 Å from the nearest part of the defect", "neighbours_in_r²SCAN": "3 Zn at 1.90 to 1.91 Å and 1 K at 2.42 Å", "Bader_charge_in_r²SCAN_e": -1.28, "against": "the line of O in the perfect crystal", "shift_eV": {"r²SCAN": -1.22, "HSE06": -1.26, "PBEsol": -1.18}, "agreement_between_methods": "The three methods agree on the sign. They span 0.08 eV, or 7% of their mean size.", "parts_in_r²SCAN_eV": {"initial_state": -1.36, "screening": 0.14}, "alignment_and_images_included_in_r²SCAN_eV": -0.31, "reference_sites_in_r²SCAN": [{"neighbours": "4 Zn at 1.97 to 1.98 Å", "Bader_charge_e": -1.27}]}, {"line": "Zn 2p", "atom": "Zn20", "which": "of the Zn at and around the defect, the one with the largest initial-state shift, which is on or near a site of its own, 5.0 Å from the nearest part of the defect", "neighbours_in_r²SCAN": "4 O at 1.98 to 2.04 Å", "Bader_charge_in_r²SCAN_e": 1.3, "against": "the line of Zn in the perfect crystal", "shift_eV": {"r²SCAN": -0.4, "HSE06": -0.42, "PBEsol": -0.41}, "agreement_between_methods": "The three methods agree on the sign. They span 0.02 eV, or 5% of their mean size.", "parts_in_r²SCAN_eV": {"initial_state": -0.48, "screening": 0.08}, "alignment_and_images_included_in_r²SCAN_eV": -0.28, "reference_sites_in_r²SCAN": [{"neighbours": "4 O at 1.97 to 1.98 Å", "Bader_charge_e": 1.27}]}], "structure_in_r²SCAN": {"shape": "One K lies on a 4-fold site of Zn, with 4 O at 2.42 to 2.46 Å.", "largest_force_eV_per_Å": 0.03, "triplet_above_the_closed_shell_at_this_structure_and_k_point_eV": 2.07, "nearest_and_most_shifted_atoms": {"columns": "atom, x, y and z (Å from the defect's middle), Bader charge (e), and initial-state shift (eV; O 1s and Zn 2p) from its own site in the perfect crystal, or for one of the defect's own atoms from its reference", "rows": ["K1 0.000 0.000 0.000 +0.79 –", "O2 -1.960 1.157 -0.832 -1.28 -1.36", "O3 1.960 1.159 -0.832 -1.28 -1.35", "O4 0.000 -2.272 -0.845 -1.28 -1.36", "O5 0.001 0.012 2.460 -1.29 -1.20", "Zn6 0.002 -1.907 2.624 +1.26 -0.35", "Zn7 -1.658 0.974 2.626 +1.26 -0.36", "Zn8 1.658 0.976 2.626 +1.26 -0.36", "O9 0.000 0.014 -3.257 -1.28 -0.21", "Zn10 3.290 0.032 -0.071 +1.26 -0.45", "Zn11 -3.295 0.032 -0.070 +1.26 -0.45", "Zn12 -1.637 -2.870 -0.074 +1.26 -0.43", "Zn13 1.635 -2.871 -0.074 +1.26 -0.43", "Zn14 -1.647 0.976 -2.707 +1.26 -0.45", "Zn15 1.647 0.977 -2.707 +1.26 -0.45", "Zn16 0.000 -1.901 -2.721 +1.27 -0.46", "O17 0.000 -1.919 4.610 -1.28 -0.48", "O18 -1.672 0.981 4.614 -1.28 -0.47", "O19 1.676 0.981 4.614 -1.28 -0.47", "Zn20 0.003 0.013 5.033 +1.30 -0.48"]}, "primitive_cell_Å": ["3.2354 0.0000 0.0000", "-1.6177 2.8020 0.0000", "0.0000 0.0000 5.2115"], "supercell_matrix": [[2, 4, -1], [1, -3, -1], [-4, -3, -1]], "nearest_image_Å": 12.4}, "run_times": ["r²SCAN relaxation in VASP, with core levels and a triplet's single point (140 atoms): 730 s on 16 vCPUs (AMD EPYC).", "r²SCAN relaxation of the perfect cell in VASP, with core levels (140 atoms): 606 s on 16 vCPUs (AMD EPYC).", "r²SCAN single point in VASP, and its Bader charges in critic2, 2 runs (140 atoms): 473 to 525 s each on 16 vCPUs (AMD EPYC).", "r²SCAN single points without a core hole and with each, in VASP, from a semilocal warm-up, 3 runs (140 atoms): 648 to 909 s each on 16 vCPUs (AMD EPYC).", "HSE06 single point without a core hole, in VASP, from a semilocal warm-up, 2 runs (140 atoms): 999 to 1,659 s each on 16 vCPUs (AMD EPYC, Intel Xeon).", "HSE06 single point with a core hole, in VASP, from a semilocal warm-up, 4 runs (140 atoms): 1,057 to 2,003 s each on 16 vCPUs (AMD EPYC, Intel Xeon).", "PBEsol single points without a core hole and with each, in VASP, from a semilocal warm-up, 3 runs (140 atoms): 512 to 827 s each on 16 vCPUs (AMD EPYC).", "PBEsol single point without a core hole, in VASP, from a semilocal warm-up (140 atoms): 241 s on 16 vCPUs (AMD EPYC)."]}